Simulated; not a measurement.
{"formula": "NbFeP", "space_group": "Pnma", "property": "orbital make-up of the electronic states", "method": {"name": "r²SCAN, with Löwdin's projections of the states", "program": "our DFT code", "known_error": "In our tests on 61 crystals, our DFT code and VASP agreed within 0.05 eV on a centre and 1 point on a share nine times in ten, but another choice of orbitals often changes a share by 10 to 60% of itself, and typically moves a centre by 0.1 eV, or by 0.3 for an early metal's d and 0.7 for a metal's p."}, "notes": ["Our DFT code projects the states on free atoms' orbitals, made orthogonal by Löwdin's method, and our own script averages over energy, so counts and shares are approximate.", "A shell's centre is the mean energy of the middle 80% of its filled states, over all its element's atoms, and its marks are the means around their 10% and 90% points. Its count includes its share of the bonds, so a formally empty shell has one too.", "Energies are from the Fermi level, and states are counted down to −12 eV, or −17 for Nb 4d and P 3p. A shell may have gaps between its marks, so its centre is a mean and needn't be a level. Weight in a distant band can pull a mark far out, and the centre too.", "Densities of states are of both spins, and are converged to about 5%, except beside narrow peaks and in dips. Those at the Fermi level are averaged over about 0.1 eV, so beside a steep edge they take in its tail.", "The rest of the states lies in shells that aren't named, such as most elements' outer s, or in no orbital, as between the atoms. Most metals' empty p shells aren't projected on, so their neighbours' counts and shares take in part of that weight."], "structure": {"cell": {"a": 6.12, "b": 3.577, "c": 6.892}, "sites": [["Nb", "4c", 0.0201, 0.25, 0.1774], ["Fe", "4c", 0.1407, 0.25, 0.5628], ["P", "4c", 0.2792, 0.25, 0.8828]], "relaxed_in": "r²SCAN", "starting_structure": "a calculated one from the Materials Project"}, "values": {"filled_shells": {"Nb 4d": {"electrons_per_atom": 4.4, "centre_eV": -3.36, "lower_mark_eV": -8.0, "upper_mark_eV": -0.8}, "Fe 3d": {"electrons_per_atom": 7.0, "centre_eV": -2.03, "lower_mark_eV": -4.8, "upper_mark_eV": -0.6}, "P 3p": {"electrons_per_atom": 3.6, "centre_eV": -5.61, "lower_mark_eV": -7.3, "upper_mark_eV": -3.5}}, "states_at_the_fermi_level_per_eV_per_atom": 0.26, "mean_states_per_eV_per_atom_in_ranges_from_the_fermi_level": {"−1.5 to 0 eV": 0.91, "−0.3 to 0 eV": 0.31, "0 to 0.3 eV": 0.33, "0 to 1.5 eV": 0.69}, "shares_at_the_fermi_level_percent": {"Fe 3d": 55, "Nb 4d": 38, "P 3p": 3, "the rest": 4}, "states_at_the_fermi_level_per_eV_per_atom_of_its_element": {"Nb 4d": 0.29, "Fe 3d": 0.42, "P 3p": 0.024}}, "ground_state": {"method": "r²SCAN", "program": "our DFT code", "energy_above_hull_meV_per_atom": 0, "magnetic_order": "none"}, "notes_on_the_results": {"notes": ["Within 1.5 eV of the Fermi level the density of states, per eV and atom and averaged over about 0.1 eV, is highest (1.54) at −1.20 eV. It stays above half of that from −1.38 to −0.48 eV. Within 1.5 eV of the Fermi level it is lowest (0.26) at −0.05 eV."]}, "run_times": {"this_property": ["Our DFT code, r²SCAN single point with density of states (12 atoms, 300 k-points, 1,980-point k-mesh for the density of states): 27 s on 16 vCPUs (AMD EPYC)."]}}